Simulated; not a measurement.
{"formula": "LaGdO2", "space_group": "R-3m", "property": "orbital make-up of the electronic states", "method": {"name": "r²SCAN, with Löwdin's projections of the states", "program": "our DFT code", "known_error": "In our tests on 61 crystals, our DFT code and VASP agreed within 0.05 eV on a centre and 1 point on a share nine times in ten, but another choice of orbitals often changes a share by 10 to 60% of itself, and typically moves a centre by 0.1 eV, or by 0.3 for an early metal's d and 0.7 for a metal's p."}, "notes": ["Our DFT code projects the states on free atoms' orbitals, made orthogonal by Löwdin's method, and our own script averages over energy, so counts and shares are approximate.", "A shell's centre is the mean energy of the middle 80% of its filled states, over all its element's atoms, and its marks are the means around their 10% and 90% points. Its count includes its share of the bonds, so a formally empty shell has one too.", "What a shell has below the lowest energy that is counted, as in the 2s bands of N, O and F, is left out, so its count can be short.", "r²SCAN puts Gd's filled 4f states about 3 eV too high, and its empty ones too low.", "Energies are from the Fermi level, and states are counted down to −12 eV. A shell may have gaps between its marks, so its centre is a mean and needn't be a level. Weight in a distant band can pull a mark far out, and the centre too.", "Densities of states are of both spins, and are converged to about 5%, except beside narrow peaks and in dips. Those at the Fermi level are averaged over about 0.1 eV, so beside a steep edge they take in its tail.", "The rest of the states lies in shells that aren't named, such as most elements' outer s, or in no orbital, as between the atoms. Most metals' empty p shells aren't projected on, so their neighbours' counts and shares take in part of that weight.", "The d shells of La and Gd are wide enough to take in part of the neighbours' states, so their weight in the filled states and at the Fermi level can be too high.", "The f shell of La is empty in the free atom, so its count is mixed in from other states, and its weight in the filled states and at the Fermi level depends much on the projection.", "These states are calculated without spin–orbit coupling, which would split Gd 4f.", "The remaining notes are on the crystal's structure and ground state.", "Without a U, r²SCAN can turn an insulating oxide or halide with moments into a metal.", "r²SCAN can choose the wrong magnetic order in a metal."], "values": {"filled_shells": {"La 5d": {"electrons_per_atom": 2.0, "centre_eV": -2.36, "lower_mark_eV": -6.4, "upper_mark_eV": -0.3}, "La 4f": {"electrons_per_atom": 0.2, "centre_eV": -2.53, "lower_mark_eV": -6.3, "upper_mark_eV": -0.2}, "Gd 5d": {"electrons_per_atom": 1.4, "centre_eV": -5.11, "lower_mark_eV": -6.8, "upper_mark_eV": -0.8}, "Gd 4f": {"electrons_per_atom": 7.1, "centre_eV": -5.6, "lower_mark_eV": -6.1, "upper_mark_eV": -4.9}, "O 2p": {"electrons_per_atom": 4.8, "centre_eV": -5.79, "lower_mark_eV": -6.7, "upper_mark_eV": -4.8}}, "states_at_the_fermi_level_per_eV_per_atom": 0.27, "mean_states_per_eV_per_atom_in_ranges_from_the_fermi_level": {"−1.5 to 0 eV": 0.28, "−0.3 to 0 eV": 0.3, "0 to 0.3 eV": 0.31, "0 to 1.5 eV": 1.09}, "shares_at_the_fermi_level_percent": {"La 5d": 55, "Gd 5d": 16, "La 4f": 12, "Gd 4f": 6, "O 2p": 5, "the rest": 6}, "states_at_the_fermi_level_per_eV_per_atom_of_its_element": {"La 5d": 0.6, "La 4f": 0.13, "Gd 5d": 0.17, "Gd 4f": 0.068, "O 2p": 0.029}}, "structure": {"cell": {"a": 3.508, "c": 17.949}, "sites": [["La", "3a", 0, 0, 0], ["Gd", "3b", 0, 0, 0.5], ["O", "6c", 0, 0, 0.2347]], "relaxed_in": "r²SCAN", "starting_structure": "a calculated one from the Alexandria database"}, "ground_state": {"method": "r²SCAN", "program": "our DFT code", "energy_above_hull_meV_per_atom": 32, "magnetic_order": "antiferromagnetic"}, "notes_on_the_results": {"notes": ["Within 1.5 eV of the Fermi level the density of states, per eV and atom and averaged over about 0.1 eV, is highest (4.66) at +1.45 eV. Within 1.5 eV of the Fermi level it is lowest (0.17) at the lower end of that range."]}, "run_times": {"this_property": ["Our DFT code, r²SCAN single point with density of states (8 atoms, 360 k-points, 2,508-point k-mesh for the density of states, spin-polarised): 68 s on 16 vCPUs (AMD EPYC)."]}}